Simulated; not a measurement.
{"material": "amorphous Zr₀.₇Ti₀.₃O₂ on GaP", "family": "amorphous insulators on silicon, germanium and other cubic channels", "design": {"channel": "GaP", "host": "Zr", "guest": "Ti", "share": 0.3, "nitrogen": 0}, "what": "one cell of amorphous Zr₀.₇Ti₀.₃O₂", "formula": "Ti10Zr23O66", "method": "Quenched from the melt with the learned potential PET-MAD, which also gave the vibrations, and relaxed with its cell in r²SCAN (our DFT code). The gap with vibrations is from one snapshot, so its difference from the gap at rest is noisy. A gap is at Γ. It passes over one filled level for every 20 anions, and up to as many empty ones that are spread over fewer than ten atoms. The optical permittivity is from r²SCAN in VASP.", "check_against_measurements": {"summary": "This method failed its check, against internal photoemission from one group on 12 channels and photoemission from seven groups on silicon. Between channels, a change in the insulator's conduction edge over the channel's valence edge was 0.68 eV off (root mean square), where 0.5 was allowed and predicting no change gives 0.70. A change of insulator was 0.69 eV off for electrons, against 0.64, and 0.87 for holes, against 0.92. Without silica, both were about twice as far off as predicting no change. Against internal photoemission, the conduction edges of insulators other than silica lay 0.5 eV too low on silicon, on average, and 0.5 eV too high on germanium. Barriers for holes were 0.7 eV too high on average, and Al₂O₃'s and HfO₂'s on silicon 0.9 to 2.3 eV too high. Nine of the alloy channels weren't compared, SiGe among them. The channel's gap, which the barrier for electrons subtracts, is unchecked, as are the density, the permittivity and the bonds.", "properties": {}}, "caveats": ["By our own rule, a cell is partly crystallised if its cations' strongest Bragg peak is over half a perfect crystal's. Glassy ones have 0.15 to 0.4 of it, and some lie between.", "The hybrid's gaps of these glasses can miss those of real films by about 2 eV either way. Silica's is 9.9 eV against a measured 8.9 (Afanas'ev and Stesmans, 2000)."], "quench_ps": 13.8, "partly_crystallised": false, "density_g_cm3": 4.832, "optical_permittivity_zz": 4.782, "gap_ev": {"r2scan": 3.63, "hse06": 4.863, "dielectric_dependent_pbe0": 5.233, "dielectric_dependent_pbe0_with_vibrations": 4.916}, "cations": {"Ti": {"anions_around": 5.8, "median_bond_angstrom": 1.964}, "Zr": {"anions_around": 6.609, "median_bond_angstrom": 2.156}}, "largest_force_left_ev_angstrom": 0.038, "structure_from_learned_potential": {"lattice_angstrom": [[10.764, 0.0, 0.0], [0.0, 10.764, 0.0], [0.0, 0.0, 10.764]], "sites_fractional": [["O", 0.2498, 0.3684, 0.7957], ["Zr", 0.1448, 0.9108, 0.394], ["O", 0.8547, 0.7239, 0.5002], ["O", 0.5866, 0.926, 0.527], ["Zr", 0.2333, 0.4966, 0.2004], ["Zr", 0.7617, 0.8473, 0.9754], ["O", 0.2191, 0.9608, 0.5766], ["Zr", 0.9387, 0.0183, 0.8069], ["O", 0.8991, 0.3432, 0.2399], ["O", 0.7651, 0.434, 0.6923], ["Ti", 0.8141, 0.577, 0.5857], ["O", 0.3544, 0.9853, 0.8033], ["O", 0.6075, 0.9935, 0.008], ["O", 0.4537, 0.2026, 0.9501], ["O", 0.6327, 0.7222, 0.9385], ["Ti", 0.4839, 0.7983, 0.4313], ["Zr", 0.8574, 0.1826, 0.1146], ["Zr", 0.5554, 0.5432, 0.2988], ["O", 0.5237, 0.3878, 0.4157], ["Zr", 0.4267, 0.021, 0.6154], ["O", 0.7716, 0.1158, 0.2526], ["O", 0.121, 0.5694, 0.8502], ["O", 0.2946, 0.1726, 0.6514], ["Ti", 0.2939, 0.874, 0.9225], ["O", 0.008, 0.3748, 0.7856], ["O", 0.8838, 0.675, 0.0339], ["O", 0.6989, 0.2553, 0.9979], ["O", 0.8158, 0.1887, 0.7857], ["O", 0.5062, 0.476, 0.9399], ["O", 0.5456, 0.9453, 0.2743], ["O", 0.8556, 0.0493, 0.9793], ["O", 0.7345, 0.6892, 0.6944], ["Ti", 0.8502, 0.3479, 0.8376], ["O", 0.2617, 0.5759, 0.6541], ["O", 0.1775, 0.6689, 0.2674], ["O", 0.1344, 0.7474, 0.5114], ["O", 0.3435, 0.1127, 0.1901], ["O", 0.735, 0.9495, 0.7872], ["O", 0.4007, 0.6414, 0.1965], ["Zr", 0.4183, 0.4795, 0.5667], ["Zr", 0.028, 0.637, 0.3943], ["Ti", 0.2996, 0.7783, 0.1887], ["Ti", 0.143, 0.1227, 0.5972], ["O", 0.4551, 0.1223, 0.4497], ["O", 0.9366, 0.3342, 0.9974], ["O", 0.2697, 0.4727, 0.017], ["Zr", 0.3382, 0.5409, 0.8523], ["O", 0.7111, 0.5087, 0.4717], ["Zr", 0.0459, 0.2792, 0.3424], ["Zr", 0.284, 0.1702, 0.8542], ["O", 0.8749, 0.6105, 0.2765], ["O", 0.5477, 0.1933, 0.2179], ["O", 0.9281, 0.9632, 0.6303], ["O", 0.0947, 0.1189, 0.7635], ["O", 0.0936, 0.4666, 0.3478], ["O", 0.9938, 0.8237, 0.3307], ["O", 0.2763, 0.3801, 0.5093], ["Zr", 0.6489, 0.1115, 0.8663], ["Ti", 0.4957, 0.0226, 0.1392], ["O", 0.2023, 0.0258, 0.9751], ["O", 0.1971, 0.7621, 0.0426], ["O", 0.1109, 0.0958, 0.4168], ["Ti", 0.1074, 0.3996, 0.9475], ["O", 0.145, 0.8367, 0.8133], ["O", 0.6654, 0.4699, 0.1648], ["O", 0.7787, 0.8745, 0.1515], ["O", 0.5308, 0.3456, 0.6459], ["Ti", 0.6631, 0.3511, 0.5528], ["Zr", 0.7709, 0.8717, 0.6041], ["O", 0.0564, 0.276, 0.5452], ["O", 0.3373, 0.8458, 0.3556], ["O", 0.179, 0.9388, 0.2093], ["O", 0.4216, 0.4099, 0.2085], ["O", 0.0308, 0.1474, 0.1876], ["Zr", 0.5398, 0.338, 0.0618], ["O", 0.0612, 0.5085, 0.088], ["Zr", 0.6505, 0.0757, 0.3839], ["O", 0.9272, 0.84, 0.8773], ["Zr", 0.1306, 0.4263, 0.6388], ["O", 0.7183, 0.2059, 0.5009], ["O", 0.4443, 0.6253, 0.4481], ["O", 0.9864, 0.5348, 0.5684], ["O", 0.4079, 0.8204, 0.5944], ["O", 0.4869, 0.5648, 0.7253], ["Zr", 0.2402, 0.7728, 0.6636], ["Zr", 0.3936, 0.251, 0.3257], ["Zr", 0.0478, 0.7083, 0.9477], ["Zr", 0.8054, 0.7947, 0.3057], ["O", 0.623, 0.7214, 0.3401], ["Ti", 0.1833, 0.0913, 0.1312], ["O", 0.5473, 0.108, 0.7172], ["O", 0.2156, 0.2985, 0.2587], ["O", 0.348, 0.7292, 0.843], ["O", 0.1757, 0.2491, 0.9939], ["O", 0.3919, 0.8885, 0.0752], ["Zr", 0.6418, 0.5788, 0.8337], ["O", 0.7824, 0.9409, 0.4239], ["Zr", 0.8614, 0.499, 0.1165], ["O", 0.7768, 0.4842, 0.9273]]}, "structure_after_r2scan": {"lattice_angstrom": [[10.786, 0.081, -0.23], [0.081, 10.762, 0.021], [-0.23, 0.021, 10.76]], "sites_fractional": [["O", 0.2534, 0.3652, 0.7974], ["Zr", 0.1418, 0.9106, 0.3891], ["O", 0.8529, 0.7239, 0.4993], ["O", 0.5843, 0.9233, 0.5277], ["Zr", 0.2334, 0.5013, 0.2021], ["Zr", 0.7672, 0.8468, 0.9722], ["O", 0.2197, 0.9592, 0.5736], ["Zr", 0.9391, 0.0235, 0.8091], ["O", 0.8995, 0.3456, 0.2356], ["O", 0.7707, 0.4367, 0.6888], ["Ti", 0.8171, 0.5766, 0.5811], ["O", 0.3513, 0.982, 0.8046], ["O", 0.6067, 0.9913, 0.0047], ["O", 0.452, 0.1999, 0.9547], ["O", 0.6339, 0.7269, 0.9291], ["Ti", 0.4827, 0.7901, 0.4424], ["Zr", 0.8549, 0.1825, 0.1168], ["Zr", 0.5588, 0.5403, 0.3056], ["O", 0.5227, 0.3841, 0.4229], ["Zr", 0.4248, 0.0189, 0.613], ["O", 0.7792, 0.1197, 0.2598], ["O", 0.1207, 0.5651, 0.848], ["O", 0.2909, 0.1703, 0.6506], ["Ti", 0.2921, 0.8721, 0.9206], ["O", 0.0103, 0.3728, 0.7851], ["O", 0.8835, 0.6724, 0.0214], ["O", 0.6952, 0.2531, 0.0067], ["O", 0.8131, 0.192, 0.7886], ["O", 0.5082, 0.4777, 0.9405], ["O", 0.5569, 0.9505, 0.2639], ["O", 0.8497, 0.0506, 0.9802], ["O", 0.7399, 0.6878, 0.6932], ["Ti", 0.8537, 0.3493, 0.8357], ["O", 0.2596, 0.574, 0.6576], ["O", 0.176, 0.6748, 0.2669], ["O", 0.1385, 0.7466, 0.5062], ["O", 0.3423, 0.1139, 0.1857], ["O", 0.7365, 0.9516, 0.7866], ["O", 0.3992, 0.6421, 0.202], ["Zr", 0.4166, 0.4739, 0.5711], ["Zr", 0.0272, 0.6396, 0.3914], ["Ti", 0.2997, 0.7802, 0.1898], ["Ti", 0.1391, 0.1208, 0.595], ["O", 0.4535, 0.1212, 0.4489], ["O", 0.9391, 0.3327, 0.9959], ["O", 0.271, 0.4718, 0.0197], ["Zr", 0.3385, 0.5386, 0.8556], ["O", 0.7113, 0.5061, 0.4657], ["Zr", 0.0504, 0.2823, 0.3397], ["Zr", 0.2841, 0.1677, 0.8534], ["O", 0.8713, 0.6171, 0.2695], ["O", 0.5486, 0.1943, 0.2197], ["O", 0.9264, 0.9603, 0.637], ["O", 0.0925, 0.1208, 0.759], ["O", 0.0925, 0.4712, 0.3433], ["O", 0.9869, 0.828, 0.3314], ["O", 0.2722, 0.3809, 0.5141], ["Zr", 0.6497, 0.1122, 0.8703], ["Ti", 0.496, 0.0247, 0.1306], ["O", 0.195, 0.0227, 0.9689], ["O", 0.1984, 0.76, 0.0416], ["O", 0.1049, 0.0953, 0.4143], ["Ti", 0.1086, 0.3994, 0.9485], ["O", 0.1451, 0.8308, 0.8082], ["O", 0.6645, 0.4716, 0.1683], ["O", 0.7809, 0.8718, 0.1489], ["O", 0.5396, 0.3462, 0.654], ["Ti", 0.6642, 0.3504, 0.5548], ["Zr", 0.769, 0.8707, 0.6082], ["O", 0.0564, 0.2777, 0.5408], ["O", 0.3429, 0.8474, 0.3582], ["O", 0.1783, 0.9391, 0.2077], ["O", 0.4247, 0.4116, 0.2106], ["O", 0.0359, 0.1528, 0.1828], ["Zr", 0.5392, 0.3417, 0.065], ["O", 0.0622, 0.5093, 0.0853], ["Zr", 0.6514, 0.0787, 0.3808], ["O", 0.9349, 0.8487, 0.8846], ["Zr", 0.1316, 0.4251, 0.6412], ["O", 0.7156, 0.2023, 0.5089], ["O", 0.4457, 0.619, 0.4539], ["O", 0.9874, 0.5355, 0.5646], ["O", 0.4105, 0.8172, 0.6023], ["O", 0.483, 0.5666, 0.7259], ["Zr", 0.2421, 0.7711, 0.6631], ["Zr", 0.3963, 0.2498, 0.3216], ["Zr", 0.0491, 0.7052, 0.9442], ["Zr", 0.7957, 0.7986, 0.3084], ["O", 0.6188, 0.7212, 0.3461], ["Ti", 0.1826, 0.0909, 0.1242], ["O", 0.54, 0.1051, 0.7226], ["O", 0.2193, 0.3053, 0.2611], ["O", 0.3488, 0.726, 0.8477], ["O", 0.179, 0.2471, 0.9924], ["O", 0.3896, 0.8889, 0.0773], ["Zr", 0.6415, 0.5819, 0.8291], ["O", 0.7797, 0.9426, 0.4285], ["Zr", 0.859, 0.5011, 0.1143], ["O", 0.7713, 0.4782, 0.9271]]}, "run_times": ["r²SCAN and HSE06 on the channel's crystal in our DFT code (8 atoms): 15 s on 16 vCPUs (AMD EPYC).", "melt, quench and vibrations of the glass with PET-MAD, 6 runs (99 atoms): 1,515 to 1,631 s each on 4 vCPUs (AMD EPYC).", "r²SCAN relaxation of the glass in our DFT code, 6 runs (99 atoms): 95 to 451 s each on 16 vCPUs (AMD EPYC, Intel Xeon).", "levels of the glass in our DFT code, once with HSE06 and twice with dielectric-dependent PBE0, 6 runs (99 atoms): 178 to 382 s each on 16 vCPUs (AMD EPYC, Intel Xeon).", "melt and quench of the insulator on the channel with PET-MAD, 10 runs (220 atoms): 742 to 2,290 s each on 16 vCPUs (AMD EPYC, Intel Xeon).", "r²SCAN relaxation of the stack in our DFT code, 10 runs (220 atoms): 167 to 318 s each on 16 vCPUs (AMD EPYC, Intel Xeon)."]}